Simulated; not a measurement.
{"formula": "K2LaPaS4", "space_group": "P2/m", "property": "band gap", "method": {"name": "HSE06, without phonons or spin–orbit coupling", "program": "dft", "known_error": "In our tests HSE06 left no gap in two magnets that are measured to have one of about 1 eV or more."}, "notes": ["The calculation keeps the crystal's symmetry, so it could miss a gap that needs orbitals or charges to order, or atoms to pair.", "The remaining notes are on the crystal's structure and ground state.", "Few compounds of Pa have been made, so a missing competing phase is likelier than usual.", "A partly filled 5f shell has several states in r²SCAN, and a calculation can end in one that is up to 0.1 eV per atom above the lowest, with another gap and another ranking of the magnetic orders.", "r²SCAN puts the filled 5f levels of protactinium too high and the empty ones too low, which can close a gap.", "r²SCAN+rVV10 can give a metal moments that are too large, or that the real one lacks, and can choose the wrong order."], "caution": "The crystal's structure or ground state is in some doubt; see the notes after the results.", "structure": {"cell": {"a": 7.234, "b": 4.14, "c": 7.696, "beta": 108.12}, "sites": [["K", "1a", 0, 0, 0], ["K", "1e", 0.5, 0.5, 0], ["La", "1f", 0, 0.5, 0.5], ["Pa", "1g", 0.5, 0, 0.5], ["S", "2m", 0.2492, 0, 0.7144], ["S", "2n", 0.2727, 0.5, 0.2896]], "relaxed_in": "r²SCAN+rVV10", "starting_structure": "a calculated one from the Alexandria database"}, "values": {"band_gap_eV": 0.0}, "ground_state": {"method": "r²SCAN+rVV10", "program": "dft", "energy_above_hull_meV_per_atom": 53, "band_gap_eV": 0.0, "band_gap_with_spin_orbit_eV": 0.0, "magnetic_order": "antiferromagnetic"}, "notes_on_the_results": {"notes": ["The remaining notes are on the crystal's structure and ground state.", "The ground state's moments on protactinium are the spins alone, without the orbital moments that spin–orbit coupling brings. The real moments on protactinium, and their order, may be quite different, or they may vanish.", "Spin–orbit coupling takes the ground state's density of states at the Fermi level from 0.35 to 0.46 per eV per atom."]}, "run_times": {"this_property": ["HSE06 single point with band energies, 2 runs (16 atoms, 40 k-points, bands at 8 k-points, spin-polarised): 12 to 15 min each on 32 vCPUs (Intel Xeon).", "PBEsol+U single point, 3 runs (16 atoms, 6 k-points, spin-polarised): 13 to 91 s each on 4 vCPUs (Intel Xeon), summing to 2.0 min.", "PBEsol+U search for the lowest filling of the orbitals (16 atoms, 6 k-points, spin-polarised, light settings): 62 s on 4 vCPUs (Intel Xeon).", "Together these used 15 vCPU-hours."]}}